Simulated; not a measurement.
{"formula": "MgB12C2", "space_group": "Imma", "property": "electric field gradients and quadrupole couplings", "method": {"name": "r²SCAN", "program": "dft", "known_error": "In our tests on 74 crystals, 83 quadrupole couplings of various elements lay typically 10% from the measured ones, and within 25% four times in five, though small ones can be far off."}, "notes": ["The gradients are for atoms at rest. Vzz is the tensor's principal value of largest size. A coupling is the size of eQVzz/h, for the isotope's tabulated quadrupole moment Q (Stone, IAEA, INDC(NDS)-0833, 2021). A site's number counts its element's sites in the structure's order.", "The remaining notes are on the crystal's structure and ground state.", "The gap in r²SCAN is typically 20 to 30% too narrow, by our tests."], "values": {"sites": {"Mg": {"Vzz_1e21_V_per_m2": 1.06, "asymmetry": 0.52, "isotope": "25Mg", "quadrupole_coupling_size_MHz": 5.08, "highest_NQR_line_MHz": 1.45}, "B1": {"Vzz_1e21_V_per_m2": -0.61, "asymmetry": 0.63, "Vzz_axis": "towards a neighbouring C", "isotope": "11B", "quadrupole_coupling_size_MHz": 0.603, "highest_NQR_line_MHz": 0.321}, "B2": {"Vzz_1e21_V_per_m2": -1.51, "asymmetry": 0.09, "Vzz_axis": "towards a neighbouring B", "isotope": "11B", "quadrupole_coupling_size_MHz": 1.49, "highest_NQR_line_MHz": 0.744}, "B3": {"Vzz_1e21_V_per_m2": -0.63, "asymmetry": 0.46, "Vzz_axis": "towards a neighbouring B", "isotope": "11B", "quadrupole_coupling_size_MHz": 0.621, "highest_NQR_line_MHz": 0.321}, "B4": {"Vzz_1e21_V_per_m2": -0.65, "asymmetry": 0.53, "Vzz_axis": "towards a neighbouring C", "isotope": "11B", "quadrupole_coupling_size_MHz": 0.634, "highest_NQR_line_MHz": 0.332}, "C": {"Vzz_1e21_V_per_m2": 2.6, "asymmetry": 0.02}}}, "structure": {"cell": {"a": 5.603, "b": 9.802, "c": 7.915}, "sites": [["Mg", "4e", 0, 0.25, 0.1379], ["B", "8h", 0, 0.0936, 0.6814], ["B", "8h", 0, 0.1671, 0.4794], ["B", "16j", 0.1615, 0.064, 0.3396], ["B", "16j", 0.2396, 0.085, 0.948], ["C", "8h", 0, 0.1619, 0.871]], "relaxed_in": "r²SCAN", "starting_structure": "a calculated one from the Materials Project"}, "ground_state": {"method": "r²SCAN", "program": "dft", "energy_above_hull_meV_per_atom": 0, "magnetic_order": "none"}, "notes_on_the_results": {"notes": ["By Löwdin's projections, B2's p orbital along the axis of Vzz holds 0.96 electrons, and the two across it 0.78 each on average; B3's p orbital along the axis of Vzz holds 0.91 electrons, and the two across it 0.82 each on average; B4's p orbital along the axis of Vzz holds 0.82 electrons, and the two across it 0.75 each on average. These counts move charge from anions to cations, so they compare only between sites with like neighbours, and to about 0.03 electron. So small an imbalance says little about the gradient."]}, "run_times": {"this_property": ["r²SCAN single point with electric field gradients (30 atoms, 192 k-points): 4 s on 16 vCPUs (AMD EPYC).", "r²SCAN single point (30 atoms, 192 k-points): 5 s on 16 vCPUs (AMD EPYC).", "Together these used 2.4 vCPU-minutes."]}}